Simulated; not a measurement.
{"property": "adsorption energy", "adsorbate": "Si2H6", "adsorbate_name": "disilane", "adsorbate_formula": "H6Si2", "surface": "bare anatase TiO₂(101)", "series": ["Adsorption of Si2H6 on bare oxides, changing the oxide"], "definition": "The energy of the slab with one adsorbate, less those of the relaxed clean slab and the free adsorbate, so that a negative one means binding. It has no zero-point, thermal or spin–orbit term.", "method": "Plane-wave PAW DFT, with a dipole correction and Gaussian smearing of 0.01 eV, extrapolated to none. r²SCAN+rVV10 relaxed the slabs at a cutoff of 570 eV with the Γ point. rev-vdW-DF2, RPBE-D3, HSE06-D3 and ωB97M-V are self-consistent single points on those structures, at 510 eV (570 for ωB97M-V). D3 is the dftd3 library's, with zero damping for RPBE and Becke–Johnson damping for HSE06. The free adsorbate is in a box, at Γ. The DFT code's cutoffs are the middle of a smooth edge, and its single points have its search for lower electronic states. The slab's runs have no spin, and that with the adsorbate was tested for a magnetic state.", "slab": "The slab was cut from the bulk crystal, with 4 corrugated layers, of which the lowest is held. Its back is bare and relaxed. Its cell has 96 O and 48 Ti, and one adsorbate on one side, which is 0.86 per nm².", "search": "The learned potential PET-MAD with D3 proposed poses from 80 starts and 48 further moves, and a second search proposed other sites for a product. DFT took a few steps in 10 trials, and went on to relax 4. The search was for the whole molecule, and didn't look for its reactions, whose products may lie much lower. Starts were put in contact, so a barrier may lie between the gas and a structure here.", "known_errors": "Against 25 measured energies of small molecules on bare MgO, TiO₂ and ZnO, r²SCAN+rVV10 passed our check. It missed them by 0.12 eV on average (20% of their mean), always binding too strongly, and changes between like cases by 0.08 eV (23%). The other methods' errors in the energies were 9% in rev-vdW-DF2, 17% in RPBE-D3, 24% in HSE06-D3 and 19% in ωB97M-V. None of those adsorbates had Si, so this case counts as unchecked. In 76 adsorptions of molecules on silicon and, less often, its oxide and nitride, mostly weak ones, the mean differences from our values corrected to CCSD(T) were 8% (0.05 eV) for r²SCAN+rVV10, 10% for rev-vdW-DF2, 12% for ωB97M-V, 15% for RPBE-D3 and 17% for HSE06-D3. In 70 random cases, two searches that were at least as thorough as this one differed by over 0.05 eV in five (by up to 1.2 eV, or about 50%), and in a sixth only one of them found a minimum with the molecule whole. So a lower structure is missed in a few per cent or more. In 25 cases, 1.3 to 2 times the area moved the energy by 0.02 eV on average (1%), and 0.19 at most. In 27 cases on nine crystalline faces, a slab half as thick again moved it by 0.01 eV on average (1%) and 0.08 at most, but on rutile TiO₂(110) the thickness moved it by up to 0.3 eV (12%).", "doubts": ["Some of these results are doubtful; see the notes after them."], "adsorption_energy_eV": {"r²SCAN+rVV10": -0.58, "rev-vdW-DF2": -0.49, "RPBE-D3": -0.58, "HSE06-D3": -0.73, "ωB97M-V": -0.62}, "agreement": "The 5 functionals agree on the sign. They span 0.24 eV, or 41% of r²SCAN+rVV10's value.", "lower_product_from_another_start": {"about": "So in r²SCAN+rVV10 the whole adsorbate is at best metastable. The barrier to this wasn't calculated and may be high, and other products may lie lower.", "mesh": "This state may have a partly filled band, so it and the clean slab also had single points with a Γ-centred 3×3 mesh. Those raise its energy in r²SCAN+rVV10 by 0.24 eV (12% of the first value), and give the values here. A rise from filling a band belongs to this coverage, and would be smaller for a more dilute adsorbate.", "binding": "It is split into SiH2 (bonded to the surface's O) and H4Si (with no bond to the surface). Within the adsorbate 1 Si–H and 1 Si–Si bonds opened and 1 Si–H bond formed.", "energy_from_the_same_zero_eV": {"r²SCAN+rVV10": -1.7, "rev-vdW-DF2": -1.64, "RPBE-D3": -1.47, "HSE06-D3": null, "ωB97M-V": null}, "why_null": {"HSE06-D3": "It was run only on the first mesh, which is too coarse for this state.", "ωB97M-V": "This state may have a partly filled band, which a hybrid with full exchange at long range doesn't suit."}, "the_same_on_the_first_mesh_which_is_too_coarse_eV": {"r²SCAN+rVV10": -1.94, "rev-vdW-DF2": -1.88, "RPBE-D3": -1.71, "HSE06-D3": -1.55, "ωB97M-V": null}}, "log10_of_the_desorption_rate_per_s": {"about": "Only an estimate, which takes the binding energy for the barrier. Its prefactor of 1e15 per second is assumed, and could be off by two or three powers of ten. Each 0.1 eV of error in the energy is about another, and r²SCAN+rVV10 mostly binds too strongly, so the true rate is probably higher, and may lie outside the range. A reaction may come first.", "150 °C": {"r²SCAN+rVV10": 8, "range_over_the_functionals": [6, 9]}, "300 °C": {"r²SCAN+rVV10": 10, "range_over_the_functionals": [9, 11]}}, "in_r²SCAN+rVV10": {"geometry": {"about": "A bond here is a distance within 0.4 Å of the sum of two covalent radii, or 0.3 Å with H, and a partial one within about 0.7 Å.", "binding": "Its H is near enough to the surface's Ti for a long or partial bond.", "bonds_to_the_surface": {"adsorbate H (which had bonds to 1 Si) to surface Ti (which had bonds to 5 O)": {"ang": [2.34], "bond_index_ICOBI": [0.05]}}, "height_of_its_lowest_Si_over_the_outermost_O_ang": 2.43, "its_most_changed_bonds_free_and_adsorbed_ang": {"Si–H": [[1.485, 1.497], [1.485, 1.493], [1.485, 1.478], [1.485, 1.481]], "Si–Si": [[2.335, 2.339]]}, "largest_move_in_the_slab_but_for_H_ang": {"O": 0.05}, "shortest_distance_to_its_periodic_images_ang": 6.91}, "parts_of_the_energy_eV": {"straining_the_slab": 0.03, "straining_the_adsorbate": 0.02, "joining_the_two_in_those_shapes": -0.63}, "rVV10's_term_within_the_whole_eV": -0.27, "bader_charges_e": {"warning": "Some basins in these runs were ill defined or lay off the nuclei, so these charges are less sure than usual.", "net_on_the_adsorbate's_atoms": 0.06, "at_its_closest_bonds_before_and_after": {"adsorbate H (which had bonds to 1 Si)": [-0.68, -0.7], "surface Ti (which had bonds to 5 O)": [2.29, 2.29]}}, "dipole_of_the_free_adsorbate_debye": 0.0, "shift_of_the_vacuum_level_on_adsorption_eV": -0.36, "structure": {"about": "In Å, from the slab's nearest atom, with z along the outward normal.", "cell_ang": [[11.325, 0.0, 0.0], [0.0, 10.247, 0.0], [0.0, 0.0, 34.0]], "adsorbate": ["Si 2.88 -0.79 3.31", "H 2.88 0.69 3.44", "H 3.60 -1.39 4.46", "H 3.66 -1.15 2.09", "Si 0.68 -1.58 3.27", "H -0.03 -0.98 4.44", "H 0.56 -3.05 3.32", "H -0.06 -1.09 2.07"], "nearest_atoms_of_the_slab": ["Ti 0.00 0.00 0.00", "Ti 3.79 0.00 0.00", "O -1.89 -0.50 0.18", "O 1.89 -0.49 0.15", "O 3.79 -1.94 -0.59", "O 0.01 -1.95 -0.60", "O 5.68 -0.50 0.20", "O 1.90 -3.49 0.83", "O 3.78 1.62 0.85", "O 0.02 1.61 0.86", "O -1.87 -3.51 0.84", "O 5.66 -3.51 0.84", "Ti 1.90 -2.33 -0.61", "Ti -1.88 -2.34 -0.58", "Ti 5.67 -2.34 -0.58"]}}, "orbital_levels_from_the_vacuum_eV": {"about": "A thin slab's edges differ from a thick crystal's, and may be those of either face. An empty level within 1.2 eV of the vacuum is left out.", "r²SCAN+rVV10": {"clean_slab_over_the_whole_zone": {"highest_filled": -7.73, "lowest_empty": -4.96}, "free_adsorbate": {"highest_filled": -7.5}, "clean_slab_on_the_mesh": {"highest_filled": -7.85, "lowest_empty": -4.96}, "with_the_adsorbate_on_the_mesh": {"highest_filled": -7.49, "lowest_empty": -4.6, "shares_of_those_on_the_adsorbate": [0.0, 0.0]}}, "HSE06": {"clean_slab_over_the_whole_zone": {"highest_filled": -8.46, "lowest_empty": -4.55}, "free_adsorbate": {"highest_filled": -8.0}, "clean_slab_on_the_mesh": {"highest_filled": -8.58, "lowest_empty": -4.55}, "with_the_adsorbate_on_the_mesh": {"highest_filled": -8.21, "lowest_empty": -4.19, "shares_of_those_on_the_adsorbate": [0.26, 0.0]}}}, "notes_on_the_results": {"doubts": ["In the product from another start the highest filled level lies on the slab, and in HSE06 is 3.7 eV above that of the clean one, when both are counted from the vacuum on the slab's far side. That is close to the clean one's gap on the relaxations' mesh (4.0 eV), given that a transfer of charge also shifts the bands. So electrons have probably gone into the slab's conduction band. That energy may then depend more than usual on the coverage and the functional, and a self-trapped state, which could be lower, wasn't searched for."]}, "runs_below": "They are those on the slab with its adsorbate, and any that ran out of memory. The references' had like inputs, and are left out with their warnings. The first steps were stopped after six on purpose, which the DFT code can call a failure.", "run_times": ["search for poses with the learned potential PET-MAD-S 1.6.0 and D3 (152 atoms): 2,224 s on 16 vCPUs (AMD EPYC).", "r²SCAN+rVV10 first steps from several poses in the DFT code, 3 runs (152 atoms): 273 to 537 s each on 8 vCPUs (AMD EPYC).", "r²SCAN+rVV10 relaxation, 4 runs (152 atoms): 120 to 289 s each on 8 vCPUs (AMD EPYC).", "relaxations with a learned potential, and not DFT (152 atoms): 40 s on one shared H100.", "run in the DFT code that needed more memory, 2 runs: 193 to 228 s each on 8 vCPUs (AMD EPYC).", "r²SCAN+rVV10 single point, 3 runs (152 atoms): 243 to 832 s each on 16 vCPUs (AMD EPYC, Intel Xeon).", "rev-vdW-DF2 and RPBE single points, 2 runs (152 atoms): 68 to 74 s each on 8 vCPUs (AMD EPYC).", "HSE06 single point, 2 runs (152 atoms): 23 to 25 s each on one H200.", "ωB97M-V single point, 2 runs (152 atoms): 33 to 38 s each on one H200.", "rev-vdW-DF2 single point (152 atoms): 83 s on 16 vCPUs (AMD EPYC).", "RPBE single point (152 atoms): 79 s on 16 vCPUs (AMD EPYC)."]}